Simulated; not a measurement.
{"formula": "Y4ScSe5", "space_group": "I4/m", "property": "relaxed structure and formation energy", "method": {"name": "r²SCAN", "program": "dft", "known_error": "On compounds other than oxides and halides in our tests, it missed measured formation enthalpies by 0.06 eV per atom and volumes by 1.6% on average. Its competing phases and elements may have used any of our builds. Put on one zero, their energies agreed within 0.13 meV per atom in nine of ten, but about one magnetic run in fifty ended in another state."}, "notes": ["A learned potential took the relaxation's first steps, and DFT finished it. No distortion of lower symmetry was looked for, except any that an order of spins or orbitals brings, so the crystal may be unstable against one.", "The hull is built from a list of measured and predicted phases of these elements, in the same method. Most of those were relaxed by a learned potential and then loosely by DFT, which in a few left the potential's cell as it was.", "In our tests the cohesive energies of 22 transition metals missed by 0.4 eV per atom on average, and a compound carries its elements' errors in proportion.", "The states at the Fermi level are averaged over about 0.1 eV.", "A label such as Se1 counts that element's sites, in the structure's order.", "The formation energy is relative to hcp Y (ferromagnetic in r²SCAN, unlike the real metal; the moments lower that metal by about 40 meV per Y atom), hcp Sc (ferromagnetic in r²SCAN, unlike the real metal; the moments lower that metal by about 40 meV per Sc atom) and trigonal Se.", "Our list of phases has no other structure of this formula, so none was compared."], "values": {"formation_energy_eV_per_atom": -1.956, "energy_above_hull_meV_per_atom": 19, "cohesive_energy_eV_per_atom": 5.27, "band_gap_eV": 0.0, "states_at_fermi_level_per_eV_per_atom": 0.51, "unenhanced_sommerfeld_coefficient_mJ_per_K2_per_mol_of_atoms": 1.21, "density_g_per_cm3": 5.69, "volume_Å3_per_atom": 23.23, "magnetic_order": "none", "dimensions_of_bonding": 3, "is_polar": false, "nearest_neighbours_Å": {"Sc–Se": 2.77, "Y–Se": 2.86}, "neighbours": {"Y": "6 Se (3 at 2.86, 2 at 2.87 and 1 at 2.89 Å) [YSe₆ octahedron, angles 86 to 93°]", "Sc": "6 Se (4 at 2.77 and 2 at 2.86 Å) [ScSe₆ octahedron]", "Se1": "2 Sc at 2.86 Å and 4 Y at 2.87 Å", "Se2": "1 Sc at 2.77 Å and 5 Y (3 at 2.86, 1 at 2.87 and 1 at 2.89 Å)"}, "shortest_distances_of_other_pairs_Å": {"Y–Y": 3.95}, "lowest_mixture_of_other_formulas": [{"formula": "YSe", "space_group": "P6_3/mmc", "share_of_atoms": 0.8, "formation_energy_eV_per_atom": -2.01, "structure_is_from": "OQMD"}, {"formula": "ScSe", "space_group": "P6_3/mmc", "share_of_atoms": 0.2, "formation_energy_eV_per_atom": -1.836, "structure_is_by_analogy": true}], "energy_above_that_mixture_meV_per_atom": 19}, "structure": {"cell": {"a": 9.019, "c": 5.71}, "sites": [["Y", "8h", 0.1967, 0.404, 0], ["Sc", "2a", 0, 0, 0], ["Se", "2b", 0, 0, 0.5], ["Se", "8h", 0.0996, 0.7094, 0]], "relaxed_in": "r²SCAN", "before_relaxation": {"source": "a calculated one from the Alexandria database", "space_group": "I4/m", "cell": {"a": 9.039, "c": 5.744}, "sites": [["Y", "8h", 0.1955, 0.4053, 0], ["Sc", "2a", 0, 0, 0], ["Se", "2b", 0, 0, 0.5], ["Se", "8h", 0.1002, 0.7111, 0]]}}, "notes_on_the_results": {"notes": ["Through its 6 Se, Y shares edges with 9 Y and 3 Sc, and corners with 5 Y (Y–Se–Y 175 to 180°) and 1 Sc. Through its 6 Se, Sc shares edges with 12 Y, and corners with 4 Y and 2 Sc (Sc–Se–Sc 180°).", "The YSe in the mixture lies 3 meV per atom below a measured form, which is in space group Fm-3m (COD 1538958).", "The ScSe in the mixture lies 33 meV per atom below a measured form, which is in space group Fm-3m (COD 1537916).", "No lower state came from starting with parallel or opposed spins. The first, coarse run had moments, which died in the relaxation."]}, "run_times": {"relaxation_and_ground_state": ["The learned potential PET-MAD, first guess at the structure, which DFT may not use (10 atoms): 15 s on 4 vCPUs (AMD EPYC).", "r²SCAN single point, 7 runs (10 atoms): from 6 s (45 k-points, spin-polarised) to 17 s (384 k-points) on 4 vCPUs (AMD EPYC), summing to 79 s.", "r²SCAN single point, 3 runs (20 atoms, spin-polarised, light settings): from 16 s (80 k-points) to 26 s (96 k-points) on 16 vCPUs (AMD EPYC), summing to 60 s.", "r²SCAN relaxation, 3 runs (10 atoms): from 10 s (384 k-points, 3 steps) to 12 s (160 k-points, spin-polarised, 4 steps) on 16 vCPUs (AMD EPYC), summing to 33 s.", "r²SCAN single point with band energies (10 atoms, 180 k-points, bands at 125 k-points): 11 s on 16 vCPUs (AMD EPYC).", "Together these used 34 vCPU-minutes."]}}